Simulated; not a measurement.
{"formula": "Ti3NiAl2O", "space_group": "Fd-3m", "property": "magnetic ground state among collinear orders", "method": {"name": "r²SCAN", "program": "dft", "known_error": "On metals of V to Ni other than oxides and halides in our tests, it told rightly whether a magnet has a net moment or is an antiferromagnet in 82 of 96, made strong magnets' net moments 14% too large on average, and gave moments to 13 of 22 that have no magnetic order. Its competing phases and elements may have used one too. Put on one zero, their energies agreed within 0.13 meV per atom in nine of ten, but about one magnetic run in fifty ended in another state."}, "structure": {"origin_choice": 2, "cell": {"a": 11.32}, "sites": [["Ti", "48f", 0.4395, 0.125, 0.125], ["Ni", "16c", 0, 0, 0], ["Al", "32e", 0.2076, 0.2076, 0.2076], ["O", "16d", 0.5, 0.5, 0.5]], "relaxed_in": "r²SCAN", "starting_structure": "a measured one from the Crystallography Open Database"}, "values": {"magnetic_order": "none", "kind_of_order_is_decided_in_this_method": true, "net_moment_μB_per_formula_unit": 0.0}, "ground_state": {"method": "r²SCAN", "program": "dft", "energy_above_hull_meV_per_atom": 0}, "notes_on_the_results": {"notes": ["No lower state came from starting with parallel or opposed spins. The first, coarse run had moments, which died in the relaxation."]}}